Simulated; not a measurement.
{"guest": "C", "face": "γ-TiAl(110)", "about": "C on the face and between the atoms under it. That bears on whether it gathers at the face of a growing film of TiAl, or is buried in it. The face was cut from the crystal with a = 2.81, c = 4.06 Å, with Al outermost. Its indices are those of the usual four-atom cell, whose a is √2 times that one. In r²SCAN+rVV10 a thinner clean slab has a lower magnetic state, which isn't used.", "coverage": "1 C atom in the cell, or 1.5 on each nm²", "method": "Plane-wave PAW DFT in VASP 6.6.1, with its usual datasets at 450 eV. rev-vdW-DF2 made the structures, from the proposals of the learned potential PET-MAD. RPBE, BEEF-vdW and r²SCAN+rVV10 are single points on those, with all lengths scaled to each one's own lattice. The face is an ideal one, in a small cell with no other defect, and energies are electronic unless they say otherwise. The slab is Al30Ti24, 11.2 Å thick with its lowest 18 atoms held, in a cell of 0.68 nm² by 24.7 Å. Its k-mesh is 3×3 for structures and 4×4 shifted for energies, which are extrapolated from a Gaussian smearing of 0.2 eV, and have a dipole correction. The slab's runs have no spin, and each state was tested for a magnet from one start in rev-vdW-DF2. Against rev-vdW-DF2's, lengths are +1.2% in RPBE, +0.4% in BEEF-vdW, +0.0% in r²SCAN+rVV10. A depth is measured from the surface that a ball of radius 4 Å traces as it rolls over the film's nuclei. An atom is on the face where that is negative, shallow down to 2.15 Å, and deep from there to 5 Å.", "search": "PET-MAD relaxed 142 starts of the atom, on the face and under it, and found 9 minima that leave the other atoms on their sites. DFT relaxed the lowest few of each zone. A zone's state is the lowest that ended there. Any structure in which whole planes of the film had slid was set aside, even if lower, since these values are for the unfaulted film. PET-MAD then tried 27 bands between near minima, and 48 pushes of the atom. A top is the highest saddle that DFT converged on the lowest route that was found between two states, and was followed down on both sides. A route may begin at any site on the face whose depth is less than −0.8 Å, since moves along the face are taken to be easier. A lower state or route may exist, and a hop this near the face needn't have the bulk's barrier.", "known_errors": ["Our check against measurements, mostly quoted ones, had only lone atoms in pure metals, with no halogen and only two on a lattice site. It added the interstitials' zero-point energies. For the deepest H's energy against the enthalpy of solution in the bulk, in 14 cases (H), rev-vdW-DF2 was off by a mean 0.11 eV (24% of their mean size), and by 21% in the changes between them, which met our mark. The first figure is 42% in RPBE, 52% in BEEF-vdW and 23% in r²SCAN+rVV10. For the face's state against the deepest, beside the enthalpy of segregation, in 15 cases (C, S, Si and H), rev-vdW-DF2 was off by a mean 0.29 eV (23% of their mean size), and by 56% in the changes between them, which missed our mark. The first figure is 25% in RPBE, 25% in BEEF-vdW and 30% in r²SCAN+rVV10. Those on a lattice site were off by 0.70 eV (50%) and 0.75 eV (79%), against measurements that we had marked beforehand as weak.", "For the barriers against measured ones, most of which are of diffusion in the bulk and were set beside the inner hop's, in 15 cases (C, H, N and O), rev-vdW-DF2 was off by a mean 0.24 eV (18% of their mean size), and by 34% in the changes between them, which missed our mark. The first figure is 17% in RPBE, 19% in BEEF-vdW and 19% in r²SCAN+rVV10.", "In random samples, the differences between a case's states and tops moved by a mean 0.01 eV (1% of their mean size) and at most 0.10 eV, in 174 cases, with two more k-points each way in rev-vdW-DF2. Lone atoms' formation energies then moved by a mean 0.01 eV (1% of their mean size) and at most 0.14 eV, in 171 cases. The Bader charges' grid wasn't tested.", "Our DFT code, a second code with its own datasets, differed on the energies between states and tops by a mean 0.02 eV (1% of their mean size) and at most 0.14 eV, in 122 cases, and in r²SCAN+rVV10 by a mean 0.02 eV (1% of their mean size) and at most 0.15 eV, in 122 cases. It didn't repeat the formation energies.", "On lattice sites, a larger slab moved those differences in rev-vdW-DF2 by a mean 0.11 eV (13% of their mean size) and at most 0.53 eV, in 18 cases, and the formation energies by a mean 0.09 eV (5% of their mean size) and at most 0.59 eV, in 20 cases.", "Between the atoms, a larger slab moved those differences in rev-vdW-DF2 by a mean 0.08 eV (4% of their mean size) and at most 0.37 eV, in 9 cases, and the formation energies by a mean 0.05 eV (4% of their mean size) and at most 0.20 eV, in 9 cases.", "With three times the starts, on the same potential, 1 of 119 states and 1 of 15 tops were new or over 0.05 eV lower."], "states": {"on the face": {"formation_energy_eV": {"from": "CH4 less 2 H2, in the gas", "rev-vdW-DF2": 1.23, "RPBE": 1.57, "BEEF-vdW": 1.34, "r²SCAN+rVV10": 1.34, "range": "0.34 eV, 25% of their mean size", "signs": "agree"}, "in_rev-vdW-DF2": {"depth_Å": -0.47, "height_over_the_clean_face's_outermost_atoms_Å": 0.04, "nearest_neighbours_Å": {"Ti": [1.97, 1.97], "Al": [2.02, 2.02]}, "bader_charge_e": -2.1, "largest_move_of_a_film_atom_Å": 0.11, "strain_energy_of_the_film_without_its_guests_on_the_structures_mesh_eV": 0.14, "wavenumbers_cm-1": "484 498 613", "it_and_its_neighbours_Å": "C 0.00 0.00 0.04; Ti 0.47 -1.41 -1.25; Ti -0.47 1.41 -1.25; Al -1.91 -0.65 0.10; Al 1.91 0.65 0.10"}}, "shallow": {"formation_energy_eV": {"from": "CH4 less 2 H2, in the gas", "rev-vdW-DF2": 0.27, "RPBE": 0.75, "BEEF-vdW": 0.54, "r²SCAN+rVV10": 0.42, "range": "0.48 eV, 97% of their mean size", "signs": "agree"}, "energy_over_that_on_the_face_eV": {"rev-vdW-DF2": -0.96, "RPBE": -0.82, "BEEF-vdW": -0.8, "r²SCAN+rVV10": -0.93, "range": "0.16 eV, 18% of their mean size", "signs": "agree"}, "in_rev-vdW-DF2": {"depth_Å": 2.04, "height_over_the_clean_face's_outermost_atoms_Å": -2.66, "nearest_neighbours_Å": {"Al": [2.05, 2.05], "Ti": [2.07, 2.07, 2.08, 2.08]}, "bader_charge_e": -2.46, "largest_move_of_a_film_atom_Å": 0.17, "strain_energy_of_the_film_without_its_guests_on_the_structures_mesh_eV": 0.15, "wavenumbers_cm-1": "588 595 626", "it_and_its_neighbours_Å": "C 0.00 0.00 -2.66; Al -1.94 -0.67 -2.70; Al 1.94 0.67 -2.70; Ti -0.45 1.35 -1.15; Ti 0.45 -1.35 -1.15; Ti 0.46 -1.36 -4.16; Ti -0.46 1.36 -4.16"}}, "deep": {"formation_energy_eV": {"from": "CH4 less 2 H2, in the gas", "rev-vdW-DF2": 0.46, "RPBE": 0.94, "BEEF-vdW": 0.73, "r²SCAN+rVV10": 0.62, "range": "0.48 eV, 70% of their mean size", "signs": "agree"}, "energy_over_that_on_the_face_eV": {"rev-vdW-DF2": -0.77, "RPBE": -0.63, "BEEF-vdW": -0.61, "r²SCAN+rVV10": -0.73, "range": "0.16 eV, 23% of their mean size", "signs": "agree"}, "in_rev-vdW-DF2": {"depth_Å": 4.85, "height_over_the_clean_face's_outermost_atoms_Å": -5.5, "nearest_neighbours_Å": {"Al": [2.06, 2.06], "Ti": [2.06, 2.06, 2.06, 2.06]}, "bader_charge_e": -2.47, "largest_move_of_a_film_atom_Å": 0.13, "strain_energy_of_the_film_without_its_guests_on_the_structures_mesh_eV": 0.18, "wavenumbers_cm-1": "574 613 646", "it_and_its_neighbours_Å": "C 0.00 0.00 -5.50; Al 1.94 0.67 -5.51; Al -1.95 -0.67 -5.51; Ti -0.47 1.37 -6.96; Ti 0.47 -1.37 -6.96; Ti 0.46 -1.37 -4.03; Ti -0.46 1.37 -4.03"}}}, "barriers": {"rates": "By transition-state theory for one atom, at kT/h over the highest in free energy of the top and the two states, with no tunnelling or count of equivalent paths. Only that atom vibrates, harmonically and as in rev-vdW-DF2, with modes under 50 cm⁻¹ raised to that. At a top it has the two modes across its own motion.", "°C": [200, 300, 400], "from the face to the shallow state": {"route": "PET-MAD's route has 3 saddles, of which DFT tried the highest 3. DFT tried the tops of 2 routes.", "inward": {"barrier_eV": {"rev-vdW-DF2": 1.26, "RPBE": 1.4, "BEEF-vdW": 1.4, "r²SCAN+rVV10": 1.49, "range": "0.23 eV, 17% of their mean size"}, "rev-vdW-DF2_zero_point_change_to_the_top_eV": -0.03, "rev-vdW-DF2_prefactor_at_300_°C_per_s": "8.7e+12", "log10_rate_constant_per_s": {"rev-vdW-DF2": [-0.2, 2.1, 3.8], "RPBE": [-1.7, 0.9, 2.7], "BEEF-vdW": [-1.7, 0.9, 2.7], "r²SCAN+rVV10": [-2.7, 0.1, 2.0], "range": [2.5, 2.0, 1.8]}}, "outward": {"barrier_eV": {"rev-vdW-DF2": 2.22, "RPBE": 2.23, "BEEF-vdW": 2.2, "r²SCAN+rVV10": 2.42, "range": "0.22 eV, 10% of their mean size"}, "rev-vdW-DF2_zero_point_change_to_the_top_eV": -0.04, "rev-vdW-DF2_prefactor_at_300_°C_per_s": "1.0e+13", "log10_rate_constant_per_s": {"rev-vdW-DF2": [-10.2, -6.1, -3.2], "RPBE": [-10.3, -6.2, -3.3], "BEEF-vdW": [-10.0, -6.0, -3.1], "r²SCAN+rVV10": [-12.3, -7.9, -4.7], "range": [2.3, 1.9, 1.6]}}, "top_in_rev-vdW-DF2": {"depth_Å": 1.22, "height_over_the_clean_face's_outermost_atoms_Å": -1.75, "nearest_neighbours_Å": {"Al": [1.94, 2.09, 2.11], "Ti": [1.99]}, "bader_charge_e": -2.54, "largest_move_of_a_film_atom_Å": 0.52, "strain_energy_of_the_film_without_its_guests_on_the_structures_mesh_eV": 1.27, "wavenumbers_cm-1": "444 653", "it_and_its_neighbours_Å": "C 0.00 0.00 -1.75; Al -0.24 -1.45 -3.02; Ti 1.45 1.13 -0.98; Al -1.04 1.59 -2.63; Al -0.25 -1.00 0.09"}, "minima_on_its_two_sides_in_rev-vdW-DF2": {"outer": {"is": "shallow", "depth_Å": 0.85, "eV_against_the_top_on_the_structures_mesh": -0.77}, "inner": {"is": "shallow", "depth_Å": 1.28, "eV_against_the_top_on_the_structures_mesh": -0.17}}}, "from the shallow state to the deep state": {"route": "PET-MAD's route has 3 saddles, of which DFT tried the highest 3.", "inward": {"barrier_eV": {"rev-vdW-DF2": 2.49, "RPBE": 2.47, "BEEF-vdW": 2.48, "r²SCAN+rVV10": 2.69, "range": "0.22 eV, 9% of their mean size"}, "rev-vdW-DF2_zero_point_change_to_the_top_eV": -0.04, "rev-vdW-DF2_prefactor_at_300_°C_per_s": "1.1e+13", "log10_rate_constant_per_s": {"rev-vdW-DF2": [-13.2, -8.5, -5.3], "RPBE": [-13.0, -8.4, -5.2], "BEEF-vdW": [-13.1, -8.5, -5.2], "r²SCAN+rVV10": [-15.3, -10.3, -6.8], "range": [2.3, 1.9, 1.6]}}, "outward": {"barrier_eV": {"rev-vdW-DF2": 2.3, "RPBE": 2.28, "BEEF-vdW": 2.29, "r²SCAN+rVV10": 2.49, "range": "0.21 eV, 9% of their mean size"}, "rev-vdW-DF2_zero_point_change_to_the_top_eV": -0.04, "rev-vdW-DF2_prefactor_at_300_°C_per_s": "1.1e+13", "log10_rate_constant_per_s": {"rev-vdW-DF2": [-11.1, -6.9, -3.9], "RPBE": [-10.9, -6.7, -3.7], "BEEF-vdW": [-11.0, -6.7, -3.8], "r²SCAN+rVV10": [-13.1, -8.5, -5.3], "range": [2.2, 1.8, 1.6]}}, "top_in_rev-vdW-DF2": {"depth_Å": 4.08, "height_over_the_clean_face's_outermost_atoms_Å": -4.7, "nearest_neighbours_Å": {"Al": [1.89, 2.16, 2.17], "Ti": [1.94, 2.29, 2.35]}, "bader_charge_e": -2.45, "largest_move_of_a_film_atom_Å": 0.6, "strain_energy_of_the_film_without_its_guests_on_the_structures_mesh_eV": 1.65, "wavenumbers_cm-1": "376 806", "it_and_its_neighbours_Å": "C 0.00 0.00 -4.70; Al 1.34 -0.75 -5.80; Ti -1.72 0.33 -3.87; Al 0.04 2.04 -5.40; Al 0.83 -0.31 -2.72; Ti -0.45 -2.21 -4.26; Ti -1.22 -0.03 -6.71"}, "minima_on_its_two_sides_in_rev-vdW-DF2": {"outer": {"is": "deep", "depth_Å": 3.61, "eV_against_the_top_on_the_structures_mesh": -0.88}, "inner": {"is": "deep", "depth_Å": 4.14, "eV_against_the_top_on_the_structures_mesh": -0.02}}}}, "doubts": ["Some of these results are doubtful; see the notes after them."], "notes_on_the_results": {"doubts": ["The top before the deep state has a whole plane of the film shifted sideways by 0.4 Å, so its energy may depend on the slab's size."]}, "run_times": ["rev-vdW-DF2 single points on a crystal at several volumes in VASP (2 atoms): 267 s on 16 vCPUs (Intel Xeon).", "RPBE single points on a crystal at several volumes in VASP (2 atoms): 44 s on 16 vCPUs (AMD EPYC).", "BEEF-vdW single points on a crystal at several volumes in VASP (2 atoms): 256 s on 16 vCPUs (Intel Xeon).", "r²SCAN+rVV10 single points on a crystal at several volumes in VASP (2 atoms): 143 s on 16 vCPUs (AMD EPYC).", "a search with the learned potential PET-MAD, 6 runs (54 to 55 atoms): 3 to 1,232 s each on 16 vCPUs (AMD EPYC, Intel Xeon).", "rev-vdW-DF2 relaxation of a slab in VASP, with the learned potential PET-MAD choosing the steps, 6 runs (54 to 55 atoms): 419 to 948 s each on 16 vCPUs (AMD EPYC, Intel Xeon).", "rev-vdW-DF2 single point on a slab in VASP, with Bader's charges by critic2, 6 runs (54 to 55 atoms): 488 to 756 s each on 16 vCPUs (AMD EPYC, Intel Xeon).", "RPBE, BEEF-vdW and r²SCAN+rVV10 single points on a slab in VASP, 6 runs (54 to 55 atoms): 2,292 to 4,373 s each on 16 vCPUs (AMD EPYC, Intel Xeon).", "rev-vdW-DF2 test for spin in VASP (54 atoms): 1,442 s on 16 vCPUs (AMD EPYC).", "rev-vdW-DF2 test for spin, force constants of a guest, and single point without it in VASP, 5 runs (55 atoms): 1,637 to 7,611 s each on 16 vCPUs (AMD EPYC, Intel Xeon).", "rev-vdW-DF2 search for a saddle in VASP, with the learned potential PET-MAD choosing the steps, 7 runs (55 atoms): 1,049 to 2,366 s each on 16 vCPUs (AMD EPYC, Intel Xeon).", "rev-vdW-DF2 relaxations from a saddle's two sides in VASP, with the learned potential PET-MAD choosing the steps, 2 runs (55 atoms): 2,517 to 3,130 s each on 16 vCPUs (AMD EPYC, Intel Xeon).", "rev-vdW-DF2 band between two minima in VASP, with the learned potential PET-MAD choosing the steps (55 atoms): 12,512 s on 32 vCPUs (Intel Xeon).", "rev-vdW-DF2 relaxation of a molecule, and its single points in four functionals, in VASP, 2 runs (2 to 5 atoms): 132 to 153 s each on 16 vCPUs (AMD EPYC)."]}